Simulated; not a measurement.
{"formula": "BiSb3Te6", "space_group": "Cm", "property": "refractive index and optical absorption", "method": {"name": "r²SCAN+rVV10 by independent particles, moved to HSE06's gap, without excitons, local fields, phonons or spin–orbit coupling", "program": "dft", "known_error": "In our test on PbTe, whose gap spin–orbit coupling nearly closes, this method falsely made it a solar cell of 28% efficiency."}, "notes": ["Local fields would lower the index and the absorption most for light polarised perpendicular to its layers. In our tests on four layered semiconductors, that index less the one within the layers was 0.2 to 0.6 too high, so a large birefringence may be half the real one, and a small one many times too small or of the wrong sign. If p, d or f levels of Bi, Sb and Te form a band edge, spin–orbit coupling mixes them, which can brighten a weak or forbidden transition, though not one that parity forbids.", "The onsets share the error of HSE06's gap. In our tests on 56 compounds of Tl, Pb or Bi, HSE06 without spin–orbit coupling missed the measured gap by 0.5 eV on average, and was usually too wide.", "The remaining notes are on the crystal's structure and ground state.", "The ground state's two gaps alone don't show whether spin–orbit coupling has inverted the bands.", "Without spin–orbit coupling, the gap in r²SCAN+rVV10 of a compound of Pb, Bi or Po can be far wider than the real one, as it is in PbTe and Bi₂Te₃.", "With spin–orbit coupling a gap in r²SCAN+rVV10 is usually too narrow, unless the bands are inverted, so it needn't be nearer the real one than the gap without."], "caution": "Some of these results are doubtful; see the notes after them.", "values": {"refractive_index_at_long_wavelengths": 5.82, "electronic_permittivity": 33.9, "refractive_index_at_589_nm": 6.21, "refractive_index_at_589_nm_by_polarisation": {"along b": 5.41, "perpendicular to the ab plane": 5.56, "along a": 7.57}, "birefringence_at_long_wavelengths": 0.47, "birefringence_at_589_nm": 2.164, "abbe_number": null, "onset_of_direct_absorption_at_1_per_μm_eV": 0.71, "onset_above_band_gap_eV": 0.2, "onset_of_direct_absorption_at_10_per_μm_eV": 1.02, "direct_absorption_at_589_nm_per_μm": 120, "efficiency_of_an_ideal_solar_cell_0.5_μm_thick_by_direct_absorption_percent": 14.1}, "structure": {"cell": {"a": 20.88, "b": 4.313, "c": 7.473, "beta": 96.87}, "sites": [["Bi", "2a", 0, 0, 0], ["Sb", "2a", 0.1931, 0, 0.3981], ["Sb", "2a", 0.4961, 0, 0.5022], ["Sb", "2a", 0.6881, 0, 0.8981], ["Te", "2a", 0.095, 0, 0.6962], ["Te", "2a", 0.2715, 0, 0.0896], ["Te", "2a", 0.4147, 0, 0.7988], ["Te", "2a", 0.5965, 0, 0.2028], ["Te", "2a", 0.7718, 0, 0.5937], ["Te", "2a", 0.9153, 0, 0.3132]], "relaxed_in": "r²SCAN+rVV10", "starting_structure": "a calculated one from the Alexandria database"}, "ground_state": {"method": "r²SCAN+rVV10", "program": "dft", "energy_above_hull_meV_per_atom": 0, "magnetic_order": "none"}, "notes_on_the_results": {"notes": ["Spin–orbit coupling takes much of HSE06's gap, so this spectrum, which lacks it, may be far from the real one.", "Every transition is moved up by 0.15 eV, which makes the least direct gap 0.52 eV, as in HSE06. That is also its band gap.", "The transition across r²SCAN+rVV10's least direct gap, at Γ, is weak: its Kane energy 2|p|²/m is 0.62 eV, as a mean over polarisations. The first transition at that point whose mean Kane energy is 1 eV or more lies 0.18 eV higher.", "The polarisations' onsets lie close together: their spread, from where one reaches 1 per μm to where all do, is 0.03 eV.", "Up to 8 eV, the mean ε₂, smoothed, has peaks of 64 at 2.1 eV and 5.8 at 7.4 eV.", "Light of 589 nm lies above the direct gap, so the index there is the real part of a complex one, which we haven't tested and which can change fast with the wavelength. The mean index doesn't rise from 656 nm to 486, where it is 6.82 and 3.64, so it has no Abbe number.", "Sunlight (AM1.5G) offers 66.3 mA/cm² above the band gap of 0.52 eV, of which a film 500 nm thick on a mirror, with no reflection at its front, absorbs 60.3. With only the radiative loss of a perfect absorber with that gap, a film's efficiency would be 14.1%.", "Spin–orbit coupling, which is left out, narrows the least direct gap by 0.40 eV, and may move the onsets by as much. A solar cell's efficiency could be far from this one.", "Spin–orbit coupling may invert these bands, which would make this spectrum's edge false."]}, "run_times": {"this_property": ["HSE06 single point with band energies (10 atoms, 64 k-points, bands at 7 k-points): 76 s on 16 vCPUs (AMD EPYC).", "r²SCAN+rVV10 single point with independent-particle optics, 2 runs (10 atoms, 135 k-points): 29 s (1 k-point for the optics, 14 empty bands) and 7.2 min (58 empty bands) on 16 vCPUs (AMD EPYC).", "Together these used 2.4 vCPU-hours."]}}